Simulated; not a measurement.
{"formula": "Zr2VFe3", "space_group": "R-3m", "property": "surface energy and work function", "of": {"face": "(0 0 0 1)", "terminations": ["Zr, with V at 0.52 Å beneath it as cut", "3 Fe, with Zr at 1.53 Å beneath it as cut"]}, "method": {"name": "r²SCAN on a slab", "program": "dft", "known_error": "In our r²SCAN tests on four faces of Fe and Ni, work functions were 0.25 to 1.0 eV too low, and Fe's mean surface energy matched measurement; other magnets' are untested."}, "notes": ["The slab was started in the crystal's magnetic order, and no other was tried at the face.", "The surface stress is rough: in our test on one face of a metal, it went from 0.8 to 1.9 N/m with the mesh and the thickness.", "The moments are sizes, for each element's outermost atoms, however deep those lie. Each is within a sphere whose radius is about 0.4 of its atom's shortest bond, so a change in that bond at the face changes the value by that alone.", "The cut breaks 40.0 Zr–Fe (2.96 to 2.97 Å), 13.3 V–Fe (2.52 Å) and 4.4 Zr–Zr (3.07 Å) bonds per nm², for the two new faces together.", "The slab's two sides differ, so its energy and stress are their means, and any pair of numbers is in the order of the terminations.", "The slab is bare and stoichiometric. A learned potential (PET-OMat) chose its cut and starting positions, from which r²SCAN relaxed it, with its middle held. A reconstruction may have been missed, and no other thickness was tried.", "The remaining notes are on the crystal's structure and ground state.", "r²SCAN puts the magnetic metals Cr, Fe and Co too low in energy beside many of their compounds, so one that has been made can seem unstable, most of all where that element is among its competing phases.", "r²SCAN can give a metal moments that are too large, or that the real one lacks, and can choose the wrong order."], "values": {"mean_surface_energy_J_per_m2": 2.41, "work_function_eV": [3.54, 4.35], "mean_tensile_surface_stress_averaged_over_directions_N_per_m": 0.5, "outer_atoms_move_out_from_slab_middle_A": [{"Zr": -0.09}, {"Fe": -0.12}], "moment_within_spheres_of_topmost_atoms_μB": [{"Zr": 0.09, "V": 1.65, "Fe": 2.42}, {"Zr": 0.51, "V": 1.36, "Fe": 2.74}], "their_moment_within_spheres_in_the_crystal_μB": [{"Zr": 0.41, "V": 1.37, "Fe": 2.44}, {"Zr": 0.41, "V": 1.37, "Fe": 2.44}]}, "structure": {"cell": {"a": 5.097, "c": 12.295}, "sites": [["Zr", "6c", 0, 0, 0.3753], ["V", "3a", 0, 0, 0], ["Fe", "9d", 0.5, 0, 0.5]], "relaxed_in": "r²SCAN", "starting_structure": "a guess, made by putting other elements into another crystal's structure, and relaxing or resizing it with learned potentials", "slab": {"atoms": 18, "thickness_A": 12.3, "surface_cell": {"a": 5.1, "b": 5.1, "gamma": 120.0}}}, "ground_state": {"method": "r²SCAN", "program": "dft", "energy_above_hull_meV_per_atom": 5, "magnetic_order": "ferrimagnetic"}, "run_times": {"this_property": ["The learned potential PET-OMat, first guess at the structure, which DFT may not use (6 atoms): 9 s on 4 vCPUs (AMD EPYC).", "The learned potential PET-OMat, screening and relaxations of candidate slabs, 4 runs (at most 96 atoms): from 33 s (1 face) to 3.3 min (12 faces) on 16 vCPUs, summing to 5.6 min.", "r²SCAN relaxation in a fixed cell, 5 runs (spin-polarised, cell with vacuum): from 33 s (18 atoms, 64 k-points, 6 steps) to 5.3 min (36 atoms, 32 k-points, 7 steps) on 16 vCPUs, summing to 12 min.", "r²SCAN single point, 10 runs (spin-polarised): from 33 s (6 atoms, 1,936 k-points) to 5.4 min (36 atoms, 66 k-points, cell with vacuum) on 16 vCPUs, summing to 18 min.", "Together these used 9.4 vCPU-hours.", "These runs were for 5 cuts of its faces together."]}}